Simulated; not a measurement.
{"material": "amorphous Al₃₉Y₂₆Si₁₈Ba₁₇ oxynitride with 41% N", "family": "silicate glasses and oxynitrides", "design": {"base": "Al", "second": "Si", "second_percent": 18, "third": "Y", "third_percent": 26, "fourth": "Ba", "fourth_percent": 17, "nitrogen": 41}, "nominal_atomic_percent": {"Al": 17.34, "Ba": 7.56, "N": 22.77, "O": 32.77, "Si": 8.0, "Y": 11.56}, "method": "One cell of this glass, which learned potentials quenched from the melt and DFT then relaxed. One cell's values scatter about the glass's. Springs kept the hot anions from pairing. So fast a quench leaves more disorder than a real glass has, and the composition may really crystallise or unmix. VASP then calculated the cells in r²SCAN+rVV10 at one k-point, without spin. A cell counts as relaxed if no force is over 0.15 eV/Å. A learned potential proposes how the ions follow a strain or a field, and directions in which it slides are pinned. That can leave one cell's modulus a fifth too high. The moduli are Voigt's averages, an upper bound. Neighbours are counted within 1.32 times the cation's usual distance to its three nearest anions, and their means are over the cations. The mean bond length averages each kind of bond's median. The formation energy is from the elements' crystals and molecules, whose runs had their own cutoff and k-meshes, with no correction. The electrons' responses are plain r²SCAN's. The spectrum is of independent electrons on a finer mesh, with the empty bands raised by HSE06's shift. Tauc's line is fitted where α is 30,000 to 200,000 per cm, and no gap is given where it ends well below the cells' lowest transitions. The index is at 633 nm, from ε∞ in a finite field, with that spectrum's dispersion.", "check_against_measurements": {"summary": "Against measurements on dense films and bulk glasses of oxides and oxynitrides, this method's mean error, and its root-mean-square error in a change, were: density 1% low and 5% (45 cases); Young's modulus 18% low and 21% (29 cases); index 1% high and 3% (34 cases); dielectric constant κ 3% low and 37% (76 cases); Tauc gap 13% low and 23% (31 cases, and 1 with no value). Over amorphous materials of all sorts, they were 1% high and 2% for 50 bond lengths, and 1% high and 13% for 53 coordination numbers. No formation energy or thermal conductivity was compared.", "properties": {"density": {"bar": "met", "least_change_taken_as_resolved": "12%"}, "Young's modulus": {"bar": "missed, with an error in a change of 21% (23% among films), against a bar of 11% and 64% for predicting no change", "least_change_taken_as_resolved": "26%"}, "refractive index": {"bar": "missed, with an error in a change of 4.1% among films, against a bar of 3.5% and 19% for predicting no change", "least_change_taken_as_resolved": "7%"}, "dielectric constant κ": {"bar": "missed, with an error in a change of 37% (45% among films), against a bar of 15% and 90% for predicting no change", "least_change_taken_as_resolved": "45%"}, "Tauc gap": {"bar": "missed, with an error in a change of 23%, against a bar of 9% and 39% for predicting no change", "least_change_taken_as_resolved": "26%"}, "mean bond length": {"bar": "missed, with an error in a change of 2.7% among films, against a bar of 2% and 22% for predicting no change", "least_change_taken_as_resolved": "4%"}, "mean coordination number": {"bar": "missed, with an error in a change of 13% (15% among films), against a bar of 10% and 69% for predicting no change", "least_change_taken_as_resolved": "17%"}}}, "atoms_in_the_cell": {"Al": 17, "Ba": 8, "N": 23, "O": 33, "Si": 8, "Y": 12}, "density_g_per_cm3": 4.19, "youngs_modulus_gpa": 91.233, "mean_coordination": 4.911, "mean_bond_length_angstrom": 2.194, "formation_energy_ev_per_atom": -2.513, "static_dielectric_constant": 11.873, "refractive_index": 1.963, "tauc_gap_ev": 3.622, "bulk_modulus_gpa": 86.996, "shear_modulus_gpa": 34.422, "electronic_dielectric_constant": 3.712, "hse06_gap_between_levels_at_gamma_ev": 3.202, "failures": [], "structure_from_the_learned_potential": {"cubic_cell_side_angstrom": 11.385, "positions_angstrom": {"Al": [[1.788, 2.187, 5.017], [1.893, 10.895, 6.637], [5.715, 4.972, 10.031], [10.023, 8.978, 10.372], [3.568, 10.657, 8.914], [7.378, 4.778, 7.385], [1.564, 2.442, 8.066], [0.61, 11.22, 9.556], [3.794, 2.461, 9.95], [8.585, 7.436, 8.305], [4.523, 5.603, 3.319], [3.244, 0.232, 11.288], [1.567, 8.764, 10.84], [1.845, 7.661, 7.33], [8.613, 5.938, 10.39], [1.066, 9.147, 4.551], [0.823, 2.642, 10.97]], "Ba": [[3.977, 4.599, 6.731], [9.683, 6.686, 5.185], [7.105, 7.124, 2.208], [5.02, 8.853, 5.708], [0.247, 5.42, 8.802], [8.822, 10.432, 3.899], [9.264, 2.681, 9.889], [2.865, 2.918, 2.144]], "N": [[7.449, 11.029, 1.086], [2.038, 7.606, 9.335], [1.373, 4.575, 11.34], [9.594, 1.005, 2.221], [2.765, 9.822, 4.211], [5.843, 10.125, 3.358], [4.624, 11.26, 1.047], [11.249, 9.032, 0.269], [2.182, 10.428, 10.305], [6.863, 1.926, 2.774], [8.622, 7.809, 10.188], [4.706, 6.517, 9.952], [1.13, 3.112, 6.43], [4.307, 0.743, 9.702], [6.125, 4.783, 3.592], [0.96, 9.181, 6.6], [8.622, 5.571, 8.515], [11.217, 5.392, 2.397], [10.587, 10.033, 8.971], [7.216, 3.358, 6.067], [1.188, 0.609, 7.991], [3.376, 1.444, 4.297], [1.116, 0.385, 5.119]], "O": [[8.769, 4.541, 4.071], [0.854, 3.035, 3.742], [10.908, 3.107, 0.846], [3.513, 10.529, 7.164], [0.025, 0.906, 10.858], [9.876, 10.355, 6.419], [10.07, 5.34, 11.172], [4.472, 9.075, 9.187], [1.886, 0.278, 2.286], [11.326, 9.739, 3.278], [7.711, 2.232, 0.372], [5.026, 3.435, 10.813], [7.088, 10.734, 9.565], [4.607, 7.341, 3.428], [7.095, 0.513, 5.911], [10.104, 7.873, 7.479], [6.025, 4.427, 8.415], [3.65, 7.327, 7.359], [9.302, 1.83, 5.032], [8.789, 1.542, 7.538], [3.015, 3.261, 8.648], [1.255, 6.202, 6.587], [5.788, 8.876, 0.896], [7.373, 8.581, 7.716], [7.137, 5.254, 11.157], [9.166, 7.92, 3.133], [2.503, 1.938, 11.178], [3.195, 4.891, 4.199], [2.391, 7.98, 0.873], [4.372, 5.112, 1.601], [0.857, 7.437, 4.123], [7.242, 5.831, 5.9], [0.331, 2.95, 9.273]], "Si": [[11.295, 4.76, 0.841], [7.995, 1.158, 1.711], [2.348, 0.072, 3.885], [7.285, 4.537, 4.771], [3.76, 7.57, 9.018], [6.008, 10.392, 1.685], [8.039, 1.894, 6.074], [10.793, 9.378, 7.388]], "Y": [[11.306, 11.157, 1.466], [11.116, 7.715, 2.201], [10.903, 1.256, 6.456], [8.024, 10.715, 7.692], [6.186, 0.788, 10.875], [5.559, 0.845, 4.154], [6.439, 8.743, 10.158], [1.169, 5.251, 4.514], [3.034, 6.024, 0.13], [6.311, 3.722, 1.54], [10.15, 3.016, 3.11], [3.748, 9.018, 2.37]]}}, "structure_relaxed_by_dft": {"cubic_cell_side_angstrom": 11.36, "positions_angstrom": {"Al": [[1.775, 2.188, 5.005], [1.906, 10.884, 6.616], [5.703, 4.949, 10.017], [9.992, 8.964, 10.337], [3.574, 10.631, 8.898], [7.353, 4.781, 7.368], [1.554, 2.457, 8.038], [0.619, 11.203, 9.527], [3.783, 2.46, 9.938], [8.554, 7.416, 8.273], [4.485, 5.591, 3.309], [3.238, 0.225, 11.274], [1.565, 8.745, 10.818], [1.84, 7.641, 7.315], [8.588, 5.922, 10.368], [1.072, 9.123, 4.545], [0.818, 2.633, 10.926]], "Ba": [[3.984, 4.567, 6.704], [9.704, 6.632, 5.193], [7.088, 7.116, 2.262], [5.064, 8.792, 5.691], [0.204, 5.421, 8.786], [8.794, 10.414, 3.892], [9.237, 2.655, 9.886], [2.812, 2.948, 2.141]], "N": [[7.454, 10.993, 1.091], [2.04, 7.587, 9.315], [1.364, 4.573, 11.283], [9.588, 0.992, 2.216], [2.769, 9.81, 4.201], [5.866, 10.083, 3.358], [4.623, 11.19, 1.042], [11.223, 8.998, 0.257], [2.183, 10.404, 10.277], [6.878, 1.916, 2.805], [8.606, 7.784, 10.149], [4.711, 6.504, 9.922], [1.131, 3.141, 6.407], [4.299, 0.743, 9.692], [6.07, 4.757, 3.587], [0.967, 9.173, 6.588], [8.61, 5.553, 8.491], [11.232, 5.38, 2.393], [10.564, 10.031, 8.946], [7.195, 3.37, 6.054], [1.196, 0.623, 7.965], [3.361, 1.461, 4.27], [1.119, 0.391, 5.105]], "O": [[8.71, 4.557, 4.013], [0.813, 3.013, 3.743], [10.913, 3.091, 0.849], [3.525, 10.516, 7.145], [0.021, 0.911, 10.819], [9.869, 10.355, 6.394], [10.027, 5.306, 11.164], [4.462, 9.052, 9.163], [1.905, 0.278, 2.259], [11.319, 9.728, 3.265], [7.688, 2.228, 0.391], [5.018, 3.426, 10.81], [7.078, 10.699, 9.547], [4.585, 7.323, 3.444], [7.079, 0.521, 5.88], [10.078, 7.87, 7.467], [6.01, 4.409, 8.399], [3.644, 7.299, 7.33], [9.284, 1.861, 5.025], [8.756, 1.548, 7.527], [3.005, 3.262, 8.637], [1.226, 6.188, 6.587], [5.795, 8.827, 0.893], [7.339, 8.557, 7.682], [7.12, 5.236, 11.14], [9.167, 7.902, 3.175], [2.494, 1.934, 11.157], [3.165, 4.872, 4.191], [2.378, 7.962, 0.883], [4.341, 5.114, 1.592], [0.861, 7.417, 4.134], [7.208, 5.842, 5.878], [0.317, 2.95, 9.231]], "Si": [[11.278, 4.749, 0.835], [7.986, 1.148, 1.716], [2.345, 0.076, 3.871], [7.242, 4.538, 4.754], [3.759, 7.547, 8.99], [6.015, 10.343, 1.68], [8.01, 1.907, 6.061], [10.779, 9.371, 7.369]], "Y": [[11.288, 11.13, 1.455], [11.111, 7.696, 2.204], [10.872, 1.253, 6.433], [7.998, 10.691, 7.666], [6.179, 0.786, 10.846], [5.54, 0.829, 4.143], [6.423, 8.697, 10.131], [1.15, 5.223, 4.528], [3.015, 6.019, 0.113], [6.31, 3.717, 1.547], [10.093, 3.013, 3.091], [3.736, 8.994, 2.365]]}}, "run_times": ["melt and quench on the learned potential PET-MAD-S 1.6 (with VASP's single points, to correct its pressure), 6 runs (97 to 101 atoms): 7,161 to 7,559 s each on 4 vCPUs (AMD EPYC).", "r²SCAN+rVV10 relaxation in VASP, 6 runs (97 to 101 atoms): 418 to 1,149 s each on 16 vCPUs (AMD EPYC, Intel Xeon).", "r²SCAN response to a field in VASP, 4 runs (97 to 101 atoms): 863 to 2,120 s each on 16 vCPUs (AMD EPYC, Intel Xeon).", "r²SCAN+rVV10 force constants in VASP, 4 runs (97 to 101 atoms): 464 to 903 s each on 16 vCPUs (AMD EPYC, Intel Xeon).", "r²SCAN+rVV10 elastic constants in VASP, 6 runs (97 to 101 atoms): 671 to 1,448 s each on 16 vCPUs (AMD EPYC, Intel Xeon).", "HSE06 levels in VASP, 4 runs (97 to 101 atoms): 182 to 293 s each on 16 vCPUs (AMD EPYC, Intel Xeon).", "r²SCAN optical spectrum in VASP, 4 runs (97 to 101 atoms): 459 to 788 s each on 16 vCPUs (AMD EPYC, Intel Xeon)."]}